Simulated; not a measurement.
{"formula": "MnF5", "space_group": "Pnma", "property": "surface energy and band edges", "of": {"face": "(1 1 0)", "termination": "Mn, with 3 F at 0.71 Å beneath it as cut"}, "method": {"name": "r²SCAN+rVV10 on a slab", "program": "dft"}, "notes": ["The cut parts a slightly buckled plane of atoms, and a face that ends in the whole plane can have very different values.", "The cut breaks 8.5 Mn–F (1.69 to 1.93 Å) bonds per nm², for the two new faces together.", "The slab is bare and stoichiometric. A learned potential (PET-OMat) chose its cut and starting positions, from which r²SCAN+rVV10 relaxed it, with its middle held.", "The remaining notes are on the crystal's structure and ground state.", "Without a U, the gap in r²SCAN+rVV10 of a compound with moments on an open d shell can be several times too narrow.", "r²SCAN+rVV10 can choose the wrong magnetic order, or give one to a crystal that really has none."], "caution": "Some of these results are doubtful; see the notes after them.", "structure": {"cell": {"a": 5.251, "b": 7.882, "c": 7.49}, "sites": [["Mn", "4c", 0.2635, 0.25, 0.0781], ["F", "4c", 0.0887, 0.25, 0.3048], ["F", "4c", 0.4252, 0.25, 0.8834], ["F", "4c", 0.4805, 0.25, 0.5301], ["F", "8d", 0.2266, 0.5369, 0.6191]], "relaxed_in": "r²SCAN+rVV10", "starting_structure": "a guess, made by putting other elements into another crystal's structure, and relaxing or resizing it with learned potentials", "slab": {"atoms": 120, "thickness_A": 21.8, "surface_cell": {"a": 7.49, "b": 9.47, "gamma": 90.0}}}, "values": {"surface_energy_J_per_m2": null, "ionisation_energy_eV": null, "electron_affinity_eV": null}, "ground_state": {"method": "r²SCAN+rVV10", "program": "dft", "energy_above_hull_meV_per_atom": 22, "magnetic_order": "ferromagnetic"}, "notes_on_the_results": {"notes": ["The slab, or the cell that it's set against, may not have kept the crystal's state of spins and orbitals. More than 3.5 Å below the face, neighbouring atoms move 0.5 Å against each other as the slab relaxes, so it may no longer be a piece of this crystal. So its figures are unreliable, and none is given as a value.", "In r²SCAN+U+rVV10 (U = 1.7 eV on Mn) the crystal has a gap of 0.44 eV. Here it's relaxed and cut without the U, which our slabs keep only for closed shells, or for magnets with a clear gap. The slab's d or f electrons may still have settled in other orbitals than the crystal's, which isn't checked directly.", "The remaining notes are on the crystal's structure and ground state.", "Another structure of this formula, one built by analogy with a form of CrF₅, in space group Pbcm, lies 15 meV per atom below the crystal."], "on_the_method": {"known_error": "None applies, since it gives no value."}}, "run_times": {"this_property": ["The learned potential PET-OMat, first guess at the structure, which DFT may not use (24 atoms): 12 s on 4 vCPUs (AMD EPYC).", "The learned potential PET-OMat, screening and relaxations of candidate slabs, 4 runs: from 2.5 min (at most 96 atoms, 1 face) to 9.6 min (at most 96 atoms, 12 faces) on 16 vCPUs (AMD EPYC), summing to 23 min.", "r²SCAN+rVV10 relaxation in a fixed cell, 14 runs (spin-polarised, cell with vacuum): from 3.2 min (72 atoms, 9 k-points, 11 steps) to 25 min (144 atoms, 15 k-points, 10 steps) on 16 vCPUs (Intel Xeon), summing to 2.8 h.", "r²SCAN+rVV10 single point, 14 runs (spin-polarised): from 19 s (24 atoms, 96 k-points) to 27 min (120 atoms, 48 k-points, cell with vacuum) on 16 vCPUs, summing to 87 min.", "r²SCAN+rVV10 single point, 2 runs (144 atoms, 40 k-points, spin-polarised, cell with vacuum): 12 to 14 min each on 32 vCPUs (Intel Xeon).", "r²SCAN+rVV10 single point with band energies, 5 runs (spin-polarised): from 8 s (24 atoms, 36 k-points, bands at 1 k-point) to 20 min (120 atoms, 48 k-points, bands at 14 k-points, cell with vacuum) on 16 vCPUs (Intel Xeon), summing to 50 min.", "r²SCAN+rVV10 single point with band energies, 2 runs (144 atoms, 40 k-points, bands at 14 k-points, spin-polarised, cell with vacuum): 21 to 24 min each on 32 vCPUs (Intel Xeon).", "HSE06 single point, 3 runs (spin-polarised): from 93 s (24 atoms, 36 k-points) to 23 min (72 atoms, 9 k-points, cell with vacuum) on 16 vCPUs (Intel Xeon), summing to 41 min.", "Together these used 137 vCPU-hours.", "These runs were for 5 cuts of its faces together."]}}